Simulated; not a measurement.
{"formula": "Li3CeTe3", "space_group": "R-3", "property": "Bader charges", "method": {"name": "r²SCAN+rVV10, with Bader's analysis of the density", "program": "our DFT code", "known_error": "In our tests on over 100 crystals, our DFT code's and VASP's mean charges of an element differed by 0.01 e in the median, and by about 0.3 e at most, in perchlorates, where our DFT code's match a calculation with all the electrons."}, "notes": ["A Bader charge is not an oxidation state: in a salt it's usually smaller, and in an alloy it also counts how the atoms share the space.", "Our own script averages the atoms' charges, and gives any maximum of the density on a bond between two like atoms of a non-metal or metalloid to those atoms.", "The values leave out spin–orbit coupling.", "The remaining notes are on the crystal's structure and ground state.", "r²SCAN leaves the 4f electron of trivalent Ce at the Fermi level, which can make an insulator a metal. A partly filled 4f shell has several states in r²SCAN, and a calculation can end in one that is up to 0.1 eV per atom above the lowest.", "r²SCAN+rVV10 can choose the wrong magnetic order, or give one to a crystal that really has none."], "caution": "The crystal's structure or ground state is in some doubt; see the notes after the results.", "structure": {"cell": {"a": 7.962, "c": 22.184}, "sites": [["Li", "18f", 0.0055, 0.3181, 0.1227], ["Ce", "6c", 0, 0, 0.334], ["Te", "18f", 0.0028, 0.3509, 0.9164]], "relaxed_in": "r²SCAN+rVV10", "starting_structure": "a calculated one from the Alexandria database"}, "values": {"mean_charges_e": {"Li": 0.88, "Ce": 1.71, "Te": -1.45}, "mean_basin_volumes_Å3": {"Li": 4.1, "Ce": 22.7, "Te": 55.5}}, "ground_state": {"method": "r²SCAN+rVV10", "program": "our DFT code", "energy_above_hull_meV_per_atom": 26, "magnetic_order": "antiferromagnetic"}, "notes_on_the_results": {"notes": ["The remaining notes are on the crystal's structure and ground state.", "Beside the open 4f shell of trivalent Ce, the gap in r²SCAN+rVV10 usually opens at the 4f levels, and one of this size was typically a third of HSE06's in our tests."]}, "run_times": {"this_property": ["Our DFT code, r²SCAN+rVV10 single point with Bader charges (14 atoms, 100 k-points, spin-polarised): 91 s on 16 vCPUs (Intel Xeon)."]}}